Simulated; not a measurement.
{"material": "amorphous SiO₂/largely crystalline HfO₂ with an oxide layer of 50% Ti and 50% U", "family": "dipole layers between amorphous silica and largely crystalline hafnia", "design": {"dopant": "U", "codopant": "Ti", "share": 50}, "added_cations_1e14_per_cm2": {"Ti": 3.63, "U": 3.63}, "method": "Learned potentials made this structure. NEP89 quenched the two films, and PET-MAD relaxed them, and then, with every mass set to 25 u, melted the middle of the stack at 5000 K, held it at 3200 K for 4.5 ps, cooled it to 1400 K in 9 ps and then to 100 K, and relaxed it. r²SCAN at 500 eV (PAW, Γ point, dipole correction) then relaxed it for up to 12 steps, towards 0.12 eV/Å. Atoms tagged 0 stayed where the potentials put them, and those tagged 2 moved as one body. The undoped stacks' and crystalline oxides' values were calculated beforehand in the DFT code, with the same PAW files. A threshold shift is the vacuum step of a blank, which is the same stack with a layer of HfO₂, less this stack's.", "check_against_measurements": "This method missed its check: for six elements, differences between mean shifts were 0.32 V off, where 0.25 was allowed and predicting no change gives 0.44. That supports a large change's direction, and not its size. The other quantities are unchecked. Measured with Ti alone, in other stacks: about +0.25 V for 1 nm of its oxide (Maeng et al., Applied Physics Letters 96, 082905, 2010). No measured shift was compared for U.", "limits": "There is no silicon channel, gate metal or fixed charge, and the layer was put at the interface by hand. The potentials have no explicit long-range electrostatics. PET-MAD's energies favour large dipoles more than r²SCAN's do, so it probably exaggerates differences between layers. The slab's free faces can set its gap. The melt's height is fixed by an assumed volume for each oxide, which the added thickness mostly repeats.", "note": "This is one small glass. Its step scatters from glass to glass by 0.6 to 1.2 V, depending on the layer, so only the mean of many is a prediction. A state's shares are as the DFT code divides it among the atoms, and another division would give other shares.", "zero_of_the_shifts": "The blank only adds HfO₂ to HfO₂, which should shift nothing, yet its vacuum step lies 0.26 ± 0.05 V from that of the stack with no layer, for an unknown cause. So the zero of these shifts is unsure by about that much, and those from the blank were mostly more negative than the measured ones. This layer's mean shift is negative from the blank and positive from the stack with no layer, so the calculation doesn't show which way it moves a threshold.", "threshold_shift_of_all_cells_V": {"mean": -0.193, "standard_error": 0.068, "cells": 116, "mean_from_the_stack_with_no_layer": 0.072}, "r2SCAN": {"vacuum_step_hafnia_less_silica_eV": -1.815, "slab_gap_eV": 1.881, "highest_filled_state_shares": {"O": 0.92, "Si": 0.0, "Hf": 0.05, "Ti": 0.01, "U": 0.02}, "lowest_empty_state_shares": {"O": 0.13, "Si": 0.0, "Hf": 0.01, "Ti": 0.01, "U": 0.85}, "threshold_shift_V": 0.808, "largest_force_left_eV_per_angstrom": 0.721, "dopants": {"Ti": {"effective_coordination_number": 4.87, "oxygen_bond_angstrom": 1.896, "share_of_its_oxygens_on_Si": 0.16, "share_of_its_oxygens_on_Hf": 0.47}, "U": {"effective_coordination_number": 5.01, "oxygen_bond_angstrom": 2.039, "share_of_its_oxygens_on_Si": 0.14, "share_of_its_oxygens_on_Hf": 0.45}}, "Si_O_Si_bridges": 45, "oxygens_on_one_Si": 6, "O_O_bonds": 0}, "structure_from_the_learned_potentials": {"cell_angstrom": [10.5, 10.5, 30.0], "elements": "O Si O Si O O O O O O Si O Si O O O O Si O Si O O O Si O O Si O O O O Si Si Si O O Si O Si O O O O O O O Si Si Si O Si O Si Si O Si O O O O Si O Si Si O O O O O O Si O O Hf O O Hf Hf Hf Hf O Hf O O Hf O Hf Hf Hf Hf O Hf O O O Hf O O Hf Hf O O O O O O O O O O O Hf Hf O O O O O Hf O Hf Hf O Hf Hf O O O Hf O O O O O O O Hf O O O O O O O Ti Ti O O O U O O O O Ti O U O O U O O O O O O U O O O Ti O", "tags": "0111001110100100101001000110011000001110001100011101000001111011111110112112122221121222211112211221122221221212112122212112111222211211111212111111111111111111111111111111", "positions_angstrom": [[3.092, 1.121, 7.756], [0.091, 8.873, 11.654], [5.541, 5.825, 9.603], [6.027, 9.121, 11.178], [2.183, 6.984, 5.964], [3.866, 6.94, 8.005], [1.546, 2.115, 9.853], [10.193, 8.162, 10.233], [2.766, 0.852, 11.805], [9.058, 6.115, 8.674], [2.846, 9.932, 11.023], [5.565, 9.463, 7.597], [1.804, 0.98, 8.721], [10.462, 5.749, 10.772], [3.583, 2.873, 5.942], [0.832, 9.074, 6.603], [9.264, 3.522, 10.486], [8.568, 6.41, 7.163], [2.184, 10.119, 9.544], [7.041, 9.083, 8.159], [3.903, 4.361, 8.238], [9.746, 10.25, 11.626], [1.005, 6.893, 8.276], [4.42, 4.039, 6.724], [9.868, 6.897, 6.274], [5.999, 7.844, 12.168], [8.356, 0.598, 11.657], [9.535, 0.22, 5.595], [8.294, 2.97, 8.224], [0.666, 2.333, 12.444], [4.422, 9.502, 10.96], [8.001, 0.454, 6.128], [0.483, 0.132, 6.33], [3.167, 1.306, 6.15], [6.786, 10.088, 5.39], [8.024, 4.979, 6.54], [3.512, 4.908, 11.818], [7.729, 5.542, 11.275], [9.225, 4.863, 11.373], [7.524, 7.674, 7.405], [7.779, 2.079, 5.949], [0.487, 0.898, 7.776], [6.813, 8.873, 9.747], [10.117, 8.135, 13.042], [7.997, 10.326, 7.657], [5.934, 3.531, 6.931], [3.774, 6.914, 6.36], [8.04, 2.772, 9.78], [1.926, 2.195, 11.452], [1.733, 8.949, 11.752], [7.532, 3.424, 6.873], [5.141, 4.8, 11.898], [3.947, 5.738, 9.112], [5.308, 9.598, 6.0], [4.627, 8.132, 5.649], [0.841, 7.464, 6.752], [4.285, 0.281, 5.583], [8.119, 1.229, 10.181], [6.991, 10.251, 11.891], [8.6, 1.784, 12.747], [9.816, 2.775, 13.244], [4.343, 5.45, 5.896], [10.356, 6.734, 9.475], [6.286, 4.953, 10.755], [6.63, 3.454, 10.202], [2.3, 3.264, 18.918], [2.91, 3.439, 11.632], [3.071, 5.757, 10.462], [9.692, 1.249, 17.176], [1.712, 0.873, 5.518], [9.323, 8.254, 14.478], [10.382, 9.82, 18.682], [3.808, 3.078, 22.604], [6.189, 4.222, 17.8], [5.098, 2.229, 18.074], [9.008, 8.325, 24.558], [0.9, 4.865, 18.754], [10.305, 3.074, 24.186], [2.394, 8.326, 23.086], [5.057, 3.074, 24.188], [6.529, 10.074, 22.796], [9.191, 9.889, 20.5], [2.873, 8.309, 20.83], [9.057, 6.573, 22.6], [8.924, 6.492, 17.11], [9.008, 1.327, 24.558], [10.305, 6.573, 24.186], [10.306, 10.073, 24.187], [7.642, 1.324, 23.083], [3.772, 3.117, 20.372], [5.266, 7.32, 19.47], [3.834, 10.248, 20.474], [4.528, 4.251, 16.553], [9.057, 10.073, 22.601], [3.759, 8.327, 24.562], [6.534, 1.16, 19.236], [2.948, 3.3, 14.846], [3.759, 4.831, 24.562], [2.393, 4.827, 23.087], [3.865, 6.373, 20.382], [4.92, 4.618, 19.546], [0.949, 4.824, 24.608], [3.759, 1.327, 24.561], [9.008, 4.826, 24.559], [1.28, 6.576, 22.797], [1.77, 1.539, 17.107], [9.059, 3.074, 22.6], [6.202, 8.323, 24.606], [2.756, 4.737, 21.064], [6.53, 3.074, 22.798], [3.898, 8.125, 14.337], [5.056, 10.073, 24.187], [1.373, 8.273, 19.172], [7.91, 8.339, 21.015], [6.201, 1.324, 24.609], [7.365, 3.077, 19.136], [1.279, 3.074, 22.799], [1.28, 10.076, 22.798], [7.643, 4.824, 23.083], [7.896, 1.298, 20.912], [2.392, 1.326, 23.087], [9.125, 6.617, 20.496], [1.781, 8.39, 17.184], [7.642, 8.325, 23.083], [6.568, 8.349, 18.437], [10.367, 4.87, 20.437], [7.844, 10.03, 19.005], [3.808, 10.076, 22.603], [5.056, 6.574, 24.186], [6.529, 6.574, 22.796], [3.808, 6.577, 22.602], [7.717, 3.287, 16.614], [7.899, 6.759, 18.958], [0.95, 8.325, 24.61], [7.064, 5.764, 16.907], [2.593, 1.378, 20.893], [8.91, 3.212, 20.458], [2.499, 6.186, 15.806], [7.926, 4.875, 21.021], [0.95, 1.324, 24.61], [10.416, 1.222, 20.478], [6.201, 4.823, 24.608], [5.324, 9.928, 19.152], [8.337, 8.404, 17.141], [3.615, 5.038, 14.913], [5.647, 10.38, 15.874], [10.383, 6.76, 18.636], [2.349, 6.386, 19.058], [5.403, 1.751, 15.319], [5.851, 7.679, 14.325], [9.128, 9.758, 15.093], [10.15, 3.066, 18.734], [9.949, 2.753, 14.844], [3.899, 0.157, 16.406], [9.416, 3.041, 16.575], [7.925, 7.423, 14.403], [3.803, 2.203, 16.344], [10.21, 7.359, 15.532], [3.006, 5.534, 13.206], [0.962, 1.281, 18.812], [7.071, 0.438, 16.925], [10.482, 8.269, 20.721], [10.197, 4.8, 17.004], [1.517, 9.691, 14.674], [2.393, 10.128, 19.081], [5.325, 5.785, 14.567], [1.956, 8.052, 15.255], [6.098, 9.67, 14.271], [9.513, 4.354, 12.878], [5.719, 8.525, 16.552], [8.775, 10.185, 16.89], [5.097, 1.487, 20.625]]}, "structure_after_r2SCAN": {"cell_angstrom": [10.5, 10.5, 30.0], "elements": "O Si O Si O O O O O O Si O Si O O O O Si O Si O O O Si O O Si O O O O Si Si Si O O Si O Si O O O O O O O Si Si Si O Si O Si Si O Si O O O O Si O Si Si O O O O O O Si O O Hf O O Hf Hf Hf Hf O Hf O O Hf O Hf Hf Hf Hf O Hf O O O Hf O O Hf Hf O O O O O O O O O O O Hf Hf O O O O O Hf O Hf Hf O Hf Hf O O O Hf O O O O O O O Hf O O O O O O O Ti Ti O O O U O O O O Ti O U O O U O O O O O O U O O O Ti O", "tags": "0111001110100100101001000110011000001110001100011101000001111011111110112112122221121222211112211221122221221212112122212112111222211211111212111111111111111111111111111111", "positions_angstrom": [[3.092, 1.121, 7.756], [0.133, 8.851, 11.552], [5.543, 5.796, 9.619], [6.045, 9.083, 11.176], [2.183, 6.984, 5.964], [3.866, 6.94, 8.005], [1.587, 2.138, 9.832], [10.203, 8.189, 10.129], [2.851, 0.88, 11.744], [9.058, 6.115, 8.674], [2.891, 9.944, 10.979], [5.565, 9.463, 7.597], [1.804, 0.98, 8.721], [10.44, 5.763, 10.777], [3.583, 2.873, 5.942], [0.832, 9.074, 6.603], [9.275, 3.512, 10.488], [8.568, 6.41, 7.163], [2.211, 10.123, 9.513], [7.041, 9.083, 8.159], [3.903, 4.361, 8.238], [9.726, 10.18, 11.652], [1.005, 6.893, 8.276], [4.42, 4.039, 6.724], [9.868, 6.897, 6.274], [6.08, 7.824, 12.199], [8.356, 0.553, 11.622], [9.535, 0.22, 5.595], [8.294, 2.97, 8.224], [0.642, 2.188, 12.365], [4.439, 9.441, 10.962], [8.001, 0.454, 6.128], [0.483, 0.132, 6.33], [3.167, 1.306, 6.15], [6.786, 10.088, 5.39], [8.024, 4.979, 6.54], [3.5, 4.943, 11.846], [7.713, 5.484, 11.309], [9.228, 4.846, 11.382], [7.524, 7.674, 7.405], [7.779, 2.079, 5.949], [0.487, 0.898, 7.776], [6.818, 8.832, 9.741], [10.228, 7.935, 12.828], [7.997, 10.326, 7.657], [5.934, 3.531, 6.931], [3.774, 6.914, 6.36], [8.063, 2.746, 9.772], [1.946, 2.19, 11.426], [1.762, 8.964, 11.654], [7.532, 3.424, 6.873], [5.11, 4.68, 11.864], [3.947, 5.738, 9.112], [5.308, 9.598, 6.0], [4.627, 8.132, 5.649], [0.841, 7.464, 6.752], [4.285, 0.281, 5.583], [8.182, 1.202, 10.153], [6.956, 10.275, 11.83], [8.574, 1.738, 12.726], [9.832, 2.689, 13.16], [4.343, 5.45, 5.896], [10.354, 6.725, 9.456], [6.278, 4.895, 10.753], [6.644, 3.404, 10.2], [3.005, 2.86, 18.441], [2.756, 3.531, 11.735], [3.082, 5.785, 10.479], [10.227, 0.951, 16.98], [1.712, 0.873, 5.518], [9.649, 7.947, 14.336], [10.863, 9.43, 18.342], [4.373, 2.621, 22.29], [6.775, 4.481, 17.948], [5.616, 2.195, 18.199], [9.573, 7.867, 24.244], [1.513, 4.503, 18.473], [10.87, 2.616, 23.872], [2.959, 7.869, 22.772], [5.622, 2.617, 23.874], [7.094, 9.617, 22.482], [9.73, 9.444, 20.186], [3.466, 7.868, 20.534], [9.622, 6.116, 22.287], [9.316, 5.936, 16.749], [9.573, 0.869, 24.244], [10.87, 6.116, 23.872], [10.871, 9.616, 23.873], [8.207, 0.866, 22.769], [4.406, 2.656, 20.072], [5.744, 6.577, 18.866], [4.365, 9.794, 20.176], [5.126, 4.192, 16.57], [9.622, 9.615, 22.287], [4.324, 7.869, 24.248], [7.09, 0.799, 19.018], [3.615, 3.096, 14.826], [4.324, 4.373, 24.248], [2.958, 4.37, 22.773], [4.376, 5.935, 20.139], [5.617, 4.263, 19.716], [1.514, 4.367, 24.295], [4.324, 0.87, 24.247], [9.574, 4.368, 24.245], [1.845, 6.118, 22.484], [2.314, 1.051, 16.793], [9.624, 2.617, 22.286], [6.767, 7.866, 24.292], [3.24, 4.28, 20.696], [7.095, 2.616, 22.484], [4.31, 7.903, 14.628], [5.621, 9.616, 23.874], [1.874, 7.84, 18.821], [8.424, 7.826, 20.558], [6.766, 0.866, 24.295], [8.03, 2.662, 18.837], [1.844, 2.617, 22.485], [1.845, 9.619, 22.484], [8.208, 4.366, 22.769], [8.45, 0.841, 20.623], [2.957, 0.868, 22.773], [9.669, 6.107, 20.175], [2.075, 7.973, 16.83], [8.207, 7.867, 22.769], [7.112, 7.804, 18.148], [10.96, 4.444, 20.168], [8.385, 9.658, 18.698], [4.373, 9.618, 22.289], [5.621, 6.116, 23.873], [7.094, 6.116, 22.482], [4.373, 6.12, 22.288], [8.402, 3.935, 16.642], [8.349, 5.729, 18.665], [1.516, 7.867, 24.296], [7.165, 6.111, 16.667], [3.116, 0.978, 20.522], [9.535, 2.766, 20.161], [2.939, 5.709, 15.864], [8.519, 4.393, 20.765], [1.516, 0.866, 24.296], [10.941, 0.81, 20.126], [6.766, 4.366, 24.294], [5.947, 9.378, 19.066], [8.982, 7.891, 17.143], [4.199, 4.81, 14.871], [6.321, 10.391, 15.776], [10.845, 6.289, 18.339], [2.885, 6.014, 18.765], [5.915, 1.719, 15.279], [6.233, 7.554, 14.361], [9.532, 9.37, 15.099], [10.802, 2.724, 18.441], [10.045, 2.557, 14.755], [4.705, 0.159, 16.696], [9.9, 2.849, 16.53], [8.24, 7.141, 14.292], [4.405, 2.143, 16.482], [10.532, 6.848, 15.195], [3.152, 5.61, 13.29], [1.545, 0.87, 18.476], [7.71, 0.413, 16.833], [11.025, 7.848, 20.39], [10.936, 4.413, 16.676], [1.758, 8.952, 14.328], [2.9, 9.656, 18.772], [5.769, 5.579, 14.321], [2.267, 7.36, 14.954], [6.545, 9.543, 14.182], [9.558, 4.288, 12.876], [6.342, 8.56, 16.434], [9.358, 9.803, 16.913], [5.646, 1.001, 20.427]]}, "run_times": ["melt and quench of 2 cells with the learned potential PET-MAD, 64 runs (172 atoms): 2,239 to 7,518 s each on 4 vCPUs (AMD EPYC, Intel Xeon).", "r²SCAN relaxation, 127 runs (172 atoms): 419 to 7,161 s each on 16 vCPUs (AMD EPYC, Intel Xeon).", "HSE06 single point, 3 runs (172 atoms): 728 to 854 s each on 16 vCPUs (AMD EPYC)."]}